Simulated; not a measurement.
{"property": "segregation of a dopant, solute or vacancy to a planar fault", "host": "Au", "host_structure": "fcc", "fault": "coherent twin boundary on (1 1 1)", "guest": "W on a site of Au", "series": ["Guests on sites of Au at the coherent twin boundary on (1 1 1) in fcc Au"], "definition": "A segregation energy is that of the cell with the guest at a site, less that with it at the reference, 7.2 Å from the fault's middle. A negative one means that the fault binds the guest.", "method": "r²SCAN, with plane waves and PAW, in a fixed periodic cell of 168 sites, in which the faults lie 17 Å apart and the guest 10.1 Å from its images. The learned potential PET-MAD, which knows no charge, relaxed 12 starts, with the guest or its neighbours pushed off each site. r²SCAN relaxed every atom, from each ideal site, keeping each start's symmetry. The plane waves faded out smoothly about a cutoff of 420 eV, with Gaussian smearing of 0.2 eV, and energies are taken to zero width. It was relaxed on 4×4×1 k-points, and its energy is on 6×6×2. The DFT code's search for lower electronic states ran on each final structure, on the coarser mesh, and included magnetic ones. PBEsol and RPBE repeated the main sites as single points on r²SCAN's structures, at 330 and 330 eV. The structures were scaled by 0.990 for PBEsol and 1.018 for RPBE, which brings the pure host to that functional's own volume. There is no spin–orbit coupling, and no vibration or temperature. Neighbours are listed out to 3.56 Å, or to 1.22 times the nearest one's distance if that is more.", "known_errors": "No segregation energy has been checked directly. The changes that they imply in an intrinsic fault's energy missed their check against four measured alloys of Cu and Ag, with 5 to 10% of solute: all fell, as measured, but the median error was 75% (8 mJ/m²), and the three of Cu fell too far. Wider or longer cells, or denser k-meshes, moved the energies of ten substitutional solutes in nonmagnetic elemental metals by 0.005 eV (5%) on average, and at most by 0.02. Larger cells weren't tried in compounds. A search with three times the starts and no symmetry changed one of 13 cases drawn at random, none of them an interstitial, by over 0.01 eV. That was Ni in TiN, by 0.06, which can leave its site in several directions. A metal's expansion is an estimate, corrected by the finer mesh's stress and a guessed stiffness, and can differ by 0.05 Å from its relaxed structure's.", "doubts": ["Some of these results are doubtful; see the notes after them."], "segregation_energy_on_the_site_nearest_the_fault's_middle_eV": {"r2SCAN": 0.084, "PBEsol": 0.091, "RPBE": 0.076}, "agreement": "The methods agree on the sign. They span 0.015, or 18% of their mean size.", "lowest_site_near_the_fault": {"height_ang": -2.39, "segregation_energy_eV": {"r2SCAN": 0.035, "PBEsol": 0.051, "RPBE": 0.035}}, "sites": [{"height_ang": 0.0, "segregation_energy_eV": {"r2SCAN": 0.084, "PBEsol": 0.091, "RPBE": 0.076}, "r2SCAN": {"without_the_guest": {"stacking": "hexagonal", "neighbours_ang": "6 Au at 2.916, 6 Au at 2.927", "bader_charge_e": 0.0}, "neighbours_ang": "12 Au at 2.872", "move_off_the_site_ang": 0.0, "bader_charge_e": 1.18, "moment_muB": 1.33, "segregation_on_the_coarser_mesh_eV": 0.034}}, {"height_ang": -2.39, "segregation_energy_eV": {"r2SCAN": 0.035, "PBEsol": 0.051, "RPBE": 0.035}, "r2SCAN": {"without_the_guest": {"stacking": "cubic", "neighbours_ang": "9 Au at 2.916, 3 Au at 2.927", "bader_charge_e": 0.0}, "neighbours_ang": "3 Au at 2.861, 9 Au at 2.871", "move_off_the_site_ang": 0.01, "bader_charge_e": 1.18, "moment_muB": 1.3, "segregation_on_the_coarser_mesh_eV": 0.017}}, {"height_ang": -4.78, "segregation_energy_eV": {"r2SCAN": 0.003}, "r2SCAN": {"without_the_guest": {"stacking": "cubic", "neighbours_ang": "12 Au at 2.917", "bader_charge_e": 0.0}, "neighbours_ang": "6 Au at 2.864, 6 Au at 2.871", "move_off_the_site_ang": 0.0, "bader_charge_e": 1.18, "moment_muB": 1.25, "segregation_on_the_coarser_mesh_eV": 0.003}}, {"height_ang": -7.16, "role": "the reference", "stands_at_eV": 0.0, "r2SCAN": {"without_the_guest": {"stacking": "cubic", "neighbours_ang": "12 Au at 2.917", "bader_charge_e": 0.0}, "neighbours_ang": "6 Au at 2.863, 6 Au at 2.871", "move_off_the_site_ang": 0.0, "bader_charge_e": 1.18, "moment_muB": 1.22}}], "change_in_the_fault's_energy_for_each_percent_of_those_sites_mJ_per_m2": {"about": "It's an estimate for dilute guests spread at random, with no segregation. One part sums the energies on the 3 atomic planes of Au nearest the fault, and is uncertain by about 0.3, from the reference alone. The other is from the clean fault's energies in the DFT code under biaxial strains of ±2%, as each per cent changes the lattice by −0.028%, taken as alike along all axes.", "r2SCAN": 3.2, "its_parts": {"from_the_sites": 3.4, "from_the_lattice": -0.2}}, "relaxation_volume_at_the_reference_from_the_cell's_pressure_r2SCAN_ang3": -1.5, "clean_fault_r2SCAN": {"energy_mJ_per_m2": 15.0, "expansion_along_the_normal_ang": 0.02, "volume_for_each_site_ang3": 17.57}, "perfect_crystal_r2SCAN": {"space_group": "Fm-3m (225)", "unstrained_cell_to_which_the_indices_refer": {"a_ang": 4.124, "b_ang": 4.124, "c_ang": 4.124, "alpha": 90.0, "beta": 90.0, "gamma": 90.0}, "bulk_modulus_at_fixed_shape_and_sites_GPa": 154}, "structures_r2SCAN": {"about": "The atoms are those nearest the guest, in Å from it, with z along the fault's normal.", "cell_ang": [[8.749, -5.051, 0.0], [0.0, 10.103, 0.0], [0.0, 0.0, 33.4]], "at_a_height_of_0.0_ang": ["W 0.000 0.000 0.000", "Au 1.427 2.491 0.000", "Au 2.871 -0.010 0.000", "Au -1.444 -2.482 0.000", "Au 1.444 -2.482 0.000", "Au -2.871 -0.010 0.000", "Au -1.427 2.491 0.000", "Au 1.432 0.827 -2.350", "Au 1.432 0.827 2.350", "Au 0.000 -1.654 -2.350", "Au 0.000 -1.654 2.350", "Au -1.432 0.827 -2.350", "Au -1.432 0.827 2.350", "Au -2.950 -1.703 -2.409", "Au -2.950 -1.703 2.409", "Au 2.950 -1.703 -2.409", "Au 2.950 -1.703 2.409", "Au 0.000 3.406 -2.409", "Au 0.000 3.406 2.409", "Au 4.368 2.522 0.000", "Au 0.000 -5.044 0.000", "Au -4.368 2.522 0.000", "Au 2.903 3.365 -2.388", "Au 2.903 3.365 2.388", "Au 4.365 0.831 -2.388", "Au 4.365 0.831 2.388", "Au -1.463 -4.196 -2.388", "Au -1.463 -4.196 2.388", "Au 1.463 -4.196 -2.388", "Au 1.463 -4.196 2.388"], "at_the_reference": ["W 0.000 0.000 0.000", "Au 1.432 0.827 -2.337", "Au -1.432 -0.827 2.337", "Au 1.432 -0.827 2.337", "Au 0.000 -1.654 -2.337", "Au 0.000 1.654 2.337", "Au -1.432 0.827 -2.337", "Au 1.435 2.486 0.000", "Au 2.871 0.000 0.000", "Au -1.435 -2.486 0.000", "Au 1.435 -2.486 0.000", "Au -2.871 0.000 0.000", "Au -1.435 2.486 0.000", "Au -2.955 -1.706 -2.402", "Au 2.955 -1.706 -2.402", "Au 0.000 3.413 -2.402", "Au 2.955 1.706 2.403", "Au 0.000 -3.413 2.403", "Au -2.955 1.706 2.403", "Au 2.897 3.365 -2.373", "Au 4.363 0.827 -2.373", "Au -1.465 -4.191 -2.373", "Au 1.465 -4.191 -2.373", "Au -4.363 0.827 -2.373", "Au -2.897 3.365 -2.373", "Au -4.363 -0.827 2.373", "Au -2.897 -3.365 2.373", "Au 2.897 -3.365 2.373", "Au 4.363 -0.827 2.373", "Au -1.465 4.192 2.373"]}, "notes_on_the_results": {"doubts": ["In PBEsol the largest moments at the main sites are 0, 0 and 0 μB, unlike r²SCAN's, so its energies are of another magnetic state."]}, "run_times": ["r²SCAN relaxation of the perfect crystal, in the DFT code (1 atoms): 12 s on 8 vCPUs (AMD EPYC).", "r²SCAN relaxation of a fault, with single points of it and of the perfect crystal, in the DFT code, in which at least one calculation stopped for want of memory (14 atoms): 429 s on 16 vCPUs (AMD EPYC).", "a search of a guest's sites and forms on the learned potential PET-MAD (168 atoms): 56 s on 16 vCPUs (AMD EPYC).", "r²SCAN runs of the wide cell without a guest, in the DFT code, 2 runs (168 atoms): 96 to 431 s each on 16 vCPUs (AMD EPYC, Intel Xeon 6975P-C).", "r²SCAN relaxation and single point of a guest at one site, in the DFT code, 4 runs (168 atoms): 5,365 to 17,890 s each on 16 vCPUs (AMD EPYC, Intel Xeon).", "PBEsol search for the perfect crystal's volume, in the DFT code (1 atoms): 5 s on 8 vCPUs (AMD EPYC).", "PBEsol single points on r²SCAN's structures, in the DFT code, 2 runs (168 atoms): 1,173 to 1,876 s each on 16 vCPUs (AMD EPYC 9755, Intel Xeon).", "PBEsol single points on r²SCAN's structures, in the DFT code (168 atoms): 31 s on one H100.", "RPBE search for the perfect crystal's volume, in the DFT code (1 atoms): 5 s on 8 vCPUs (AMD EPYC).", "RPBE single points on r²SCAN's structures, in the DFT code, 3 runs (168 atoms): 3,897 to 4,464 s each on 16 vCPUs (Intel Xeon)."]}